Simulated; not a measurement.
{"formula": "LaRh3", "space_group": "R-3m", "property": "vacancy", "of": {"defect": "La vacancy", "site": ["La", "6c", 0, 0, 0.1382], "charge": 0}, "method": {"name": "r²SCAN supercell, relaxed in a fixed cell", "program": "dft", "known_error": "In 25 pure metals the vacancy's energy was 0.3 eV from the measured one on average and up to 1.1 eV off; no alloy or metallic compound was checked, and of magnetic compounds only two oxides, whose O vacancies were 0.3 and 0.9 eV too high."}, "notes": ["It is in a supercell of 48 atoms that repeats every 10.6 Å.", "In the compound the chemical potential of La is at most its element's, and wherever it is lower, the vacancy costs less by as much.", "An element's sites are numbered in the order in which the structure lists them."], "structure": {"cell": {"a": 5.318, "c": 26.576}, "sites": [["La", "3a", 0, 0, 0], ["La", "6c", 0, 0, 0.1382], ["Rh", "3b", 0, 0, 0.5], ["Rh", "6c", 0, 0, 0.3324], ["Rh", "18h", 0.1674, 0.8326, 0.2525]], "relaxed_in": "r²SCAN", "starting_structure": "a measured one from the Crystallography Open Database"}, "values": {"formation_energy_with_its_atom_put_in_its_element_eV": 4.04, "the_same_with_no_atom_moved_eV": 4.84, "element_as": "double hcp La (space group P6_3/mmc)", "change_of_net_moment_muB": 0.0}, "ground_state": {"method": "r²SCAN", "program": "dft", "energy_above_hull_meV_per_atom": 0, "magnetic_order": "none"}, "notes_on_the_results": {"notes": ["Of the sites that DFT relaxed, the cheapest is La2.", "Relaxing moves the nearest atoms: 12 Rh by 0.03 Å outwards on average; 4 La by 0.41 Å inwards on average.", "A learned potential (PET-OMat) gave DFT its first guess, and found no other low minimum by pushing the atoms around this vacancy. From the undistorted crystal, DFT reached the same energy. A further site was relaxed only with that potential, which puts La1 higher, though it can misrank them."]}, "run_times": {"this_property": ["The learned potential PET-OMat, relaxations of a supercell with a vacancy (47 atoms, 2 defect positions): 35 s on 16 vCPUs (AMD EPYC).", "r²SCAN relaxation in a fixed cell, 3 runs (16 k-points): from 20 s (47 atoms, 4 steps) to 29 s (47 atoms, 6 steps) on 16 vCPUs (AMD EPYC), summing to 76 s.", "r²SCAN single point, 6 runs: from 14 s (12 atoms, 864 k-points) to 90 s (47 atoms, 6×6×6 k-mesh) on 16 vCPUs (AMD EPYC), summing to 4.0 min.", "r²SCAN single point, 2 runs: 8 s (12 atoms, 64 k-points) and 39 s (47 atoms, 16 k-points) on 4 vCPUs (AMD EPYC).", "Together these used 96 vCPU-minutes.", "Its runs, timed or not, include those on the perfect crystal, but not any shared ones behind its element's energy."]}}